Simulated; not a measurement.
{"formula": "Ca3Au4Zn4", "space_group": "Immm", "property": "optical response and colour of a metal", "method": {"name": "r²SCAN", "program": "dft", "known_error": "In our tests on 21 metals, its reflectance near 633 nm missed the measured one by 4 percentage points in the median, but by 19 to 28 in copper, TiN and AuAl₂, and in an earlier test by 38 in VN."}, "notes": ["The spectrum is that of independent particles, without local fields or spin–orbit coupling. The free electrons' damping isn't calculated, but taken as 0.1 eV. The transitions between bands are smeared by 0.1 eV, and their lifetimes, which would smooth peaks and dips, are left out.", "A reflectance is a flat surface's at normal incidence, and the colour is that of its mirror reflection in daylight. They and ε are means over polarisations. The film is free-standing and has that mean ε, and the sunlight is AM1.5G. The sphere is far smaller than the wavelength, and a value for a range is a mean over photon energy.", "r²SCAN puts the filled d bands of Au too high, so any transitions from them begin too low, in a true metal by some tenths of an eV.", "The lowest plasmon is taken as the first energy at which ε₁ rises through zero with an ε₂ under 2, or under 5 if that zero is sharp. The strongest peak of energy loss can lie far higher."], "caution": "The crystal's structure or ground state is in some doubt; see the notes after the results.", "values": {"unscreened_plasma_energy_of_free_electrons_eV": 4.38, "least_unscreened_plasma_energy_over_polarisations_eV": 3.84, "polarisation_of_plasmon_and_onset": "along a", "lowest_plasmon_eV": 4.18, "interband_onset_eV": null, "width_of_clear_window_above_plasmon_eV": 0.0, "reflectance_percent": {"450 nm": 62, "550 nm": 75, "633 nm": 76, "650 nm": 76}, "permittivity_at_633_nm": {"ε1": -18, "ε2": 14}, "interband_ε2": {"0.5 eV": 92, "0.75 eV": 61, "1 eV": 54, "1.25 eV": 39, "1.5 eV": 26, "2 eV": 13, "3 eV": 5.3, "5 eV": 5.1}, "plasmonic_quality_−ε1/ε2_at_633_nm": 1.2, "colour_CIELAB": {"L*": 89, "a*": -2, "b*": 10, "C*": 10}, "sunlight_absorbed_by_an_opaque_piece_percent": 27, "daylight_through_a_10_nm_film_percent": 33, "width_of_hyperbolic_range_eV": 0.0, "absorption_of_a_small_sphere_in_water_um2_per_um3": {"400 to 700 nm": 26, "700 to 1350 nm": 3.3}, "mean_interband_ε2_from_800_to_2500_nm": 52}, "structure": {"cell": {"a": 4.293, "b": 7.285, "c": 14.35}, "sites": [["Ca", "2a", 0, 0, 0], ["Ca", "4j", 0.5, 0, 0.3726], ["Au", "4h", 0, 0.1964, 0.5], ["Au", "4i", 0, 0, 0.2189], ["Zn", "8l", 0, 0.3104, 0.3271]], "relaxed_in": "r²SCAN", "starting_structure": "a guess, made by putting other elements into another crystal's structure, and relaxing or resizing it with learned potentials"}, "ground_state": {"method": "r²SCAN", "program": "dft", "energy_above_hull_meV_per_atom": 0, "magnetic_order": "none"}, "notes_on_the_results": {"notes": ["The free electrons' plasma energy is 4.38 eV (5.1 along a, 4.1 along b and 3.8 along c). The plasmon is given for light polarised along a, where the crystal conducts best. With the transitions between bands, the lowest plasmon lies at 4.18 eV, where that polarisation's ε₁ rises through zero and ε₂, with the free electrons' part, is 2.6. With such a loss a zero counts only if its width is under a fifth of its energy, and this one's width is 0.72 eV. By axis, the lowest plasmons are: 4.18 eV along a, none under 8 eV (a zero at 3.20 eV is too damped) along b and none under 8 eV (a zero at 4.48 eV is too damped) along c.", "Up to 8 eV, the mean ε₂ of the transitions between bands has local peaks of 6.5 at 3.5 eV and 5.6 at 5.2 eV. For light polarised along a, the ε₂ of the transitions between bands is already over 1 at 0.3 eV, the lowest energy that is looked at, so no onset is given. It is over 1 at the plasmon, so no clear window, in which it would stay under 1, opens there.", "At 633 nm, depending on the polarisation, it reflects 75% along a, 77% along b and 77% along c, a contrast of 3 points by the unrounded values.", "Between 0.5 and 5 eV, a small sphere of it in water absorbs with its most prominent peak at 4.00 eV, where its cross-section for each volume is 104 μm² per μm³ and ε is −2.5 + 2.9i for the polarisation that absorbs most. The sphere's plasmon needs ε₁ near −3.5 and a small ε₂.", "From 4.19 eV to 5.22 eV, ε₁ is negative for one polarisation and positive for another, and that is the widest of several such stretches. But to count as hyperbolic it has to be larger in size than ε₂ in both, and no such range is 0.05 eV wide. Within that stretch it comes nearest at 4.54 eV, where ε is 1.1 + 3.7i along a, −1.1 + 4.0i along b and 0.21 + 3.3i along c.", "The remaining notes are on the crystal's structure and ground state.", "Learned potentials relaxed some other structures of this formula and put them higher, and DFT didn't calculate them, so one may still be lower."]}, "run_times": {"this_property": ["r²SCAN single point with independent-particle optics (11 atoms, 300 k-points, 150-point k-mesh for the optics, 159 bands, k·p interpolation between the k-points): 2.3 min on 4 vCPUs (AMD EPYC)."]}}